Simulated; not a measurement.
{"defect": "a regular O atom, as a place where a carrier may trap itself", "place": "4.3 Å into the amorphous In₃GaZn₂O₈ from interface 2, amorphous In₃GaZn₂O₈ over amorphous HfO₂", "stack": "amorphous HfO₂ on amorphous In₃GaZn₂O₈", "series": ["regular sites of one stack as traps, in a stack of amorphous HfO₂ on amorphous In₃GaZn₂O₈"], "model": "The clean cell has 260 atoms and is 11.0 × 11.0 Å in the plane. It repeats 14 Å of amorphous In₃GaZn₂O₈ and 12 Å of amorphous HfO₂, with no vacuum. The periodic stack has 14 Å of amorphous In₃GaZn₂O₈ and 12 Å of amorphous HfO₂, with two abrupt interfaces and no hydrogen. Both glasses were melted and quenched together, with walls to keep their cations from mixing, on the learned potential NEP89, and then annealed on the learned potential PET-MAD, while a restraint kept the layers from polarising along the normal. This one was chosen from 8 that r²SCAN relaxed, by their energies, gaps, built-in fields and odd coordinations. It was quenched as InGaZnO₄, and In then replaced half of the Ga, evenly in depth and on the sites with more neighbours. r²SCAN aged it by keeping whichever of 812 local disturbances lowered it, and relaxed its atoms and its period at a fixed area. The glass rearranged on that replacement, with atoms moving by up to 2.3 Å, so a site may have other neighbours than in the InGaZnO₄ stack. The disorder of so small a cell leaves a built-in field of about 0.4 V/nm in the amorphous In₃GaZn₂O₈, in r²SCAN. It is one model of many possible local structures.", "method": "Plane-wave PAW DFT in our DFT code, with waves that fade out about a cutoff of 510 eV and end at 561, the one k-point (¼, ¼, ¼) and 0.01 eV of Gaussian smearing. The meta-GGA r²SCAN and the screened hybrid HSE06 each relaxed all the atoms, at a fixed lattice. The learned potential PET-MAD, which knows no charge, relaxed 42 starts near this site and proposed 8 forms. Rough neutral single points, and then the relaxed states' orbitals, suggested which charges could be stable with the Fermi level between about -0.3 and 2.5 eV on HSE06's scale below. No charge past ±4 was tried, nor past ±2 in a cell that differs from the clean one only by an O atom or an added H. r²SCAN relaxed the likeliest forms, and some that were built by rule, with the charge +2, +1 or 0. In each charge that it held, it also relaxed any new form among the lowest two that another learned potential found from those forms and 32 or more distortions. That search had two rounds, whose starts and forms are counted together, repeats included. The second had more and other distortions, and handed up to twice as many forms to r²SCAN. HSE06 relaxed the lowest of them and further starts, with the charge +1 or 0. Each charge's lowest state was then solved again, in every functional, with a free spin and a search for lower electronic states. A charge counts only if it stays at the defect. Its periodic images are removed by this study's own solution of Komsa and Pasquarello's model, with a Gaussian charge and a fitted dipole between layers of calculated permittivity, lined up at the far atoms. As a check, HSE06 relaxed each state again in a cell of twice the area, without that search. A layer's band edges are calculated apart, in the same functional on a k-mesh, and lined up by the potential at its inner atoms. They are the bulk material's, and lack a thin layer's confinement, though a monolayer's are those of the lone sheet. A crystal's have r²SCAN's shift from spin–orbit coupling, which nothing else has, and a glass's lie in the tails of its bands. No energy has vibrations or temperature.", "known_errors": "Against 10 measured levels of dangling bonds at Si and SiC under SiO₂, HSE06 was 0.58 eV off on average (28% of the gap). That failed our check, as it did no better between like cases than predicting no change. On Si its +1/0 levels were on average 0.31 eV too low (28%), and its 0/−1 levels 0.13 eV too high (12%). On SiC those of a C adatom over a second-layer C, which may not be the measured centre, were 2.01 eV too high (62%). Against 46 measured levels of main-group defects in bulk crystals, placed in the middle of such stacks' channels, HSE06 gave a value for 43, and was 0.13 eV off on average (7% of the gap). That missed our marks, but beat predicting no change between like cases. Against 24 measured levels of transition metals placed likewise, HSE06 was 0.18 eV off on average (13% of the gap). That passed our check. Against 9 measured levels in insulators, which are less surely assigned, HSE06 gave a value for 7, and was 0.54 eV off on average (8% of the insulator's calculated gap), mostly too low. That missed our marks, but beat predicting no change between like cases. Against 36 measured valence offsets at insulators, HSE06 was 0.73 eV off on average (36% of their size), mostly too low. That missed our marks, but beat predicting no change between like cases. HSE06's isotropic hyperfine couplings were a median of 22% from 9 measured ones. That missed our marks, but beat predicting no change between like cases. A 4×4 k-mesh moved r²SCAN's formation energies of seven defects by up to 0.03 eV (about 1%) in a stack on Si that is 12 Å wide, and a Si vacancy's by 0.18 eV (about 5%) in one of 11 Å. The search for forms had one round unless the method says two, and it can miss a lower one, above all in a glass. After one round, a harder search put some charge over 0.1 eV lower in r²SCAN in 18 of 70 random defects, by 0.55 eV on average (19% of those formation energies) and up to 1.3. After two, a third round did so in 8 of 50 others, by 0.47 eV on average (23% of those formation energies) and up to 1.0. A state with fewer than two unpaired electrons had our DFT code's light search for lower electronic states, and its standard one lowered none of 180 such states. In 139 defects, VASP's r²SCAN levels on the same structures differed by 0.02 eV on average (0.8% of the first layer's HSE06 gap).", "notes": ["The clean stack has this site as it stands, so the formation energies are only those of charging or reshaping it.", "None of the other charges that were tried gave HSE06 a deep level in that range. This cell can't show a shallow level."], "conventions": "Edges, levels and orbitals count from each functional's own valence edge of amorphous In₃GaZn₂O₈, where that layer comes nearest to the defect. A formation energy has the Fermi level there. Atoms keep their numbers in the clean stack. The near atoms' places count from the defect's centre, with z across the layers. Each is at its periodic image nearest that, so a bond may cross the cell's edge. An IAO charge is an atom's charge in our DFT code's intrinsic atomic orbitals.", "the_site_in_the_clean_stack_in_HSE06": {"atoms": [{"atom": "O240", "bonds_angstrom": ["In 2.087", "In 2.134", "In 2.188"], "bond_angles_degrees": [101.2, 107.2, 109.2], "iao_charge": -0.83}]}, "band_edges_eV": {"HSE06": {"amorphous In₃GaZn₂O₈": {"valence": 0.0, "conduction": 2.26}, "amorphous HfO₂": {"valence": -0.14, "conduction": 5.42}}, "HISS": {"amorphous In₃GaZn₂O₈": {"valence": 0.0, "conduction": 3.19}, "amorphous HfO₂": {"valence": -0.14, "conduction": 6.21}}, "TASK": {"amorphous In₃GaZn₂O₈": {"valence": 0.0, "conduction": 2.07}, "amorphous HfO₂": {"valence": -0.32, "conduction": 5.0}}, "r²SCAN": {"amorphous In₃GaZn₂O₈": {"valence": 0.0, "conduction": 1.18}, "amorphous HfO₂": {"valence": -0.24, "conduction": 4.21}}}, "lowest held charges as the Fermi level rises through the gap of amorphous In₃GaZn₂O₈": {"HSE06": ["0"], "HISS": ["0"], "TASK": ["0"], "r²SCAN": ["0"]}, "charge_states": [{"charge": "0", "formation_energy_eV": {"HSE06": 0.0, "HISS": 0.0, "r²SCAN": 0.0}, "in_HSE06": {"net_spin_moment_mu_B": 0, "atoms": [{"atom": "O240", "bonds_angstrom": {"In37": 2.087, "In25": 2.134, "In36": 2.188}, "bond_angles_degrees": [101.3, 107.2, 109.1], "iao_charge": -0.83, "iao_charge_in_the_clean_stack": -0.83}], "largest_move_of_a_host_atom_angstrom": {"within 5 Å": 0.0, "beyond": 0.0}, "included_correction_for_periodic_images_eV": 0.0, "near_atoms_angstrom": {"O240": [0.0, 0.0, 0.0], "In37": [-1.72, -1.16, 0.21], "In25": [0.86, -0.18, 1.94], "In36": [-0.65, 2.07, -0.31], "In27": [1.25, -0.34, -2.39], "O181": [-0.05, 1.31, -2.4], "O116": [-1.02, -1.27, 2.22], "O69": [1.2, 2.71, 0.44], "O245": [2.81, 0.03, 1.2], "O70": [-2.42, -0.87, -1.83], "O75": [0.05, -2.07, -2.42], "In6": [0.87, -3.03, -0.62], "O220": [-1.85, 2.4, 1.33], "O234": [2.46, -1.87, -1.39], "O102": [-2.48, 1.93, -1.54], "O93": [-1.4, -3.18, -0.43], "O118": [1.18, -2.99, 1.43]}}, "change of HSE06's formation energy in a cell of twice the area, eV": 0.0}], "charges_tried_and_not_held": {"HSE06": {"+1": "the charge or a change of bonds went elsewhere in the stack"}, "r²SCAN": {"+2": "a hole lay in the stack's own filled states, wholly or in part", "+1": "the charge or a change of bonds went elsewhere in the stack"}}, "run_times": ["r²SCAN relaxation in our DFT code, 8 runs (260 atoms): 135 to 2,600 s each on 16 vCPUs (AMD EPYC, AMD EPYC 9755, Intel Xeon).", "search of the defect's forms with the learned potential PET-MAD, 2 runs (260 atoms): 159 to 197 s each on 16 vCPUs (Intel Xeon).", "r²SCAN single point with a search for lower states in our DFT code, 2 runs (260 atoms): 209 to 224 s each on 32 vCPUs (AMD EPYC).", "r²SCAN rough single points on the proposed forms in our DFT code (260 atoms): 195 s on 16 vCPUs (AMD EPYC).", "relaxations with a learned potential, and not DFT, 2 runs (260 atoms): 8 to 14 s each on one shared H100.", "HSE06 relaxation in our DFT code (260 atoms): 35 s on one H200.", "HSE06 single point with a search for lower states in our DFT code (260 atoms): 1,199 s on 32 vCPUs (AMD EPYC).", "HSE06 relaxation in our DFT code, 4 runs (260 to 520 atoms): 20 to 105 s each on one H100.", "HSE06 single point with a search for lower states in our DFT code (260 atoms): 64 s on one H100.", "HISS single point with a search for lower states in our DFT code (260 atoms): 87 s on one H100.", "HISS single point with a search for lower states in our DFT code (260 atoms): 1,479 s on 32 vCPUs (AMD EPYC).", "TASK single point with a search for lower states in our DFT code (260 atoms): 19 s on one H100.", "TASK single point with a search for lower states in our DFT code (260 atoms): 177 s on 32 vCPUs (AMD EPYC)."]}